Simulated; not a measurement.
{"series": "The dislocations of Cu, each in its lowest form found", "what_changes": "the dislocation", "about": "These values are gathered from the members' own records, and the series may have further members that aren't given here. A pair of members is compared in the methods that have both. The methods disagree on it if two put it in opposite orders, each by more than any stated margin, and it's otherwise too close to tell if one is within that margin. Signs are counted likewise. A percentage is null where the mean size is within the margin. Agreement between methods doesn't show that they're right.", "quantities": [{"quantity": "the excess energy in that array, in eV for each Å of line", "methods_and_checks": ["Plane-wave PAW DFT, on periodic arrays of dislocations 1 to 4 nm apart. PBEsol relaxed the structures, or RPBE those of Fe, Co and Ni, and the other methods are single points. Three cores were compared with electron micrographs, within a check that failed on semiconductors. r²SCAN makes Al's Lomer core compact, as seen. In PBEsol, Ti's prismatic edge is 7% too narrow, and the partials of Al's 60° dislocation are 24% too far apart (18–36% by other fits, with 30% allowed). Energies, bond lengths and all other cores, including every bcc one, are unchecked."], "members": [{"member": "1/2⟨110⟩ 60° dislocation", "PBEsol": 0.555, "r²SCAN": 0.54, "RPBE": 0.453}, {"member": "1/2⟨110⟩ edge dislocation", "PBEsol": 0.593, "r²SCAN": 0.577, "RPBE": 0.482}], "agreement": {"margin": 0.005, "all methods": {"on_each_member's_sign": {"agree": 2, "disagree": 0}, "on_each_pair's_order": {"agree": 1, "disagree": 0}}, "r²SCAN against PBEsol": {"on_each_member's_sign": {"agree": 2, "disagree": 0}, "on_each_pair's_order": {"agree": 1, "disagree": 0}, "mean_difference": -0.0155, "mean_absolute_difference_as_percent_of_the_mean_size": 2.7, "mean_absolute_difference_in_changes_between_members_as_percent_of_their_mean_size": 2.6}, "RPBE against PBEsol": {"on_each_member's_sign": {"agree": 2, "disagree": 0}, "on_each_pair's_order": {"agree": 1, "disagree": 0}, "mean_difference": -0.107, "mean_absolute_difference_as_percent_of_the_mean_size": 18.6, "mean_absolute_difference_in_changes_between_members_as_percent_of_their_mean_size": 23.7}}}]}